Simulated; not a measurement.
{"what": "One Ar atom of 75 eV hits bare amorphous InGaZnO₄, along the normal, as an ion from a plasma would", "aimed_at": "a point 0.1 Å from the highest atom, which is O", "series": "Other records change one of the energy, the projectile, the angle, the aim and the surface.", "method": "Born–Oppenheimer dynamics on r²SCAN forces from plane-wave PAW DFT in VASP, at a cutoff of 400 eV, with the PAW files O_GW_new, Zn_GW, In_d_GW, Ga_d_GW, H_GW and Ar_GW, the Γ point, Gaussian smearing of 0.08 eV and no dipole correction. Our script moved the atoms by velocity Verlet, with a varying time step. The slab was relaxed in r²SCAN, to forces of 0.04 eV/Å, and starts at rest, with no thermal or zero-point motion. The Ar arrives as a neutral atom with 75 eV far from the surface, and stands for an ion that has been neutralised on its way in. The atoms at the slab's back are on weak springs, with friction and a mass of at least 16 daltons, so that they take up the shock as a deep solid would. Atoms over 6.1 Å to the side of the first contact have a weaker friction, which takes up what would have spread sideways, unless the projectile has touched them or they're off their sites. Spin-polarised states are tried as atoms come loose. They're also tried every 70 steps while a bond is broken. From 139 fs on, up to 32 more trials come every four steps while a recoil of B, C, N, O, S, Se, Mo or W that has been torn from its bonds has no moment, or has come back with a high spin (when a lower one is tried), and up to 20 of them every ten steps while a bond is broken and there's no spin. A torn recoil counts as loose. If a trial's state is lower, and the atom or group that gains the moment is loose, that gets the difference back as motion, having been pulled back by too high a state. Otherwise the difference is lost. Whatever comes clear of the slab is taken out of the cell, and its energy is corrected for the rest of its way by calculating it and the slab apart. The run ends 60 fs after the last atom had 1 eV or was on its way out, or at a limit of time or steps. It goes on for up to 510 fs after the hardest collision while a halogen, or a projectile heavier than He, is driven in and most of the energy is potential, since it may then rebound. If a bond has changed, an atom other than H is over 2 Å from its place, or the slab has gained or lost an atom, it's then relaxed with its back held, which is a sudden quench. But this flight was stopped early, at 423 fs, and wasn't relaxed, so its greatest and closest values are those up to then. Any fall to another spin state that VASP made by itself, between trials, counts in the total's error.", "surface": "The slab was cut from a glass that the learned potential PET-MAD-S 1.6 quenched from the melt, and that r²SCAN+rVV10 relaxed to zero stress. Its lower part is held, and carries three split water molecules. That potential placed the water, and annealed the slab, and r²SCAN+rVV10 then chose among several forms. This is one patch of 1.2 nm² of one glass, whose sites differ from each other and from other patches'. For this impact it was repeated sideways, to 2 times the area. The cell is Ga₂₄In₂₄Zn₂₄O₁₀₂H₁₂, over 233 Å², and 11.4 Å thick. Here only 40 atoms count as its back, and the rest are free.", "known_errors": "This is one trajectory, and no yield or mean. The first collision changes smoothly with the aim and the energy, but what leaves and what damage stays can change wholly with a shift of a few tenths of an Å, as a real surface's vibrations would bring. The surface is undamaged, where one under a plasma is soon disordered. The electrons stay in their ground state, so an ion's neutralisation energy and any heating of the electrons are left out. Along the part of its path that lies no more than 1 Å outside the slab, Lindhard and Scharff's formula puts the projectile's loss to them at 0.8 eV (1% of its energy), which is only a rough guide for so slow an atom. The usual cells' sizes and frictions were tested with the learned potential NEP89 and a ZBL repulsion, on 780 impacts of Ar at 25 to 75 eV on 13 surfaces, against cells of about 800 to 1,500 atoms, which for the amorphous ones were wider but no deeper. The projectile's fate was the same in 97%, and the energy that it kept differed by a mean 0.4% of the impact's. Where either cell lost an atom off its top, both lost as many in about 70%. The counts of broken bonds differed by 28% of their mean. This sort of impact hasn't been checked against measurements.", "doubts": ["Some of these results are doubtful; see the notes after them."], "depths": "Depths count down from the host's top, which is the highest atom of its own elements in the slab at rest, outside any loose molecule, and are negative above that. Bonds are judged by distance.", "first_atoms_near_the_line_of_flight_in_r²SCAN": [{"atom": "O", "depth_Å": 0.0, "off_the_line_by_Å": 0.03, "bonded_to": "1 Ga and 1 In", "its_shortest_bond_Å": 1.78, "Bader_charge_e": -1.15}, {"atom": "Ga", "depth_Å": 1.21, "off_the_line_by_Å": 1.34, "bonded_to": "4 O", "its_shortest_bond_Å": 1.78, "Bader_charge_e": 1.83}, {"atom": "In", "depth_Å": 1.18, "off_the_line_by_Å": 1.6, "bonded_to": "4 O", "its_shortest_bond_Å": 1.98, "Bader_charge_e": 1.8}, {"atom": "O", "depth_Å": 2.6, "off_the_line_by_Å": 1.04, "bonded_to": "1 Ga and 2 In", "its_shortest_bond_Å": 1.91, "Bader_charge_e": -1.28}], "outcome_in_r²SCAN": "The Ar is reflected, and keeps 0.48 eV (0.6% of its energy). Nothing else leaves within 423 fs. The computing time ran out before the impact was over, so the slab wasn't relaxed.", "the_trajectory_in_r²SCAN": {"fs": 423, "steps": 258, "the_projectile's_greatest_depth_Å": 0.78, "its_closest_approaches_Å": {"Ga": 2.08, "In": 2.06, "O": 1.09}, "falls_to_a_lower_electronic_state": ["0.04 eV at 116 fs", "0.25 eV at 169 fs", "0.04 eV at 324 fs"], "what_came_clear": [{"what": "Ar", "through": "the top", "clear_after_fs": 369, "kinetic_energy_far_away_eV": 0.48, "degrees_from_the_normal": 47, "turned_by_degrees": 133, "cost_of_the_rest_of_its_way_when_taken_out_eV": 0.02}], "greatest_kinetic_energy_of_one_of_the_slab's_atoms_eV": {"O": {"in_the_trajectory": 53.17, "from_a_head-on_collision_of_two_free_atoms": 61.26}, "In": {"in_the_trajectory": 5.97, "from_a_head-on_collision_of_two_free_atoms": 57.45}, "Ga": {"in_the_trajectory": 4.82, "from_a_head-on_collision_of_two_free_atoms": 69.47}, "Zn": {"in_the_trajectory": 2.23, "from_a_head-on_collision_of_two_free_atoms": 70.63}}, "where_the_energy_is_at_the_end_eV": {"the_motion_of_all_that_left": 0.48, "the_motion_of_all_that_stayed": 16.17, "potential_energy": 27.56, "taken_up_by_friction": 29.51, "lost_in_changes_of_electronic_state": 0.33, "lost_by_the_total's_error": 0.96}, "some_steps": {"columns": ["fs", "the projectile's depth, Å", "its kinetic energy, eV", "its nearest atom, Å", "the slab's kinetic energy, eV", "the potential energy, eV"], "rows": [[0.7, -3.32, 75.02, "O 3.32", 0.0, -0.02], [4.1, -2.67, 74.87, "O 2.67", 0.0, 0.12], [7.5, -2.02, 73.23, "O 2.03", 0.02, 1.72], [11.0, -1.37, 64.53, "O 1.43", 0.61, 9.84], [15.0, -0.76, 30.35, "O 1.09", 17.44, 27.39], [15.8, -0.67, 22.82, "O 1.13", 26.33, 25.86], [25.4, -0.03, 4.75, "Ga 2.08", 57.39, 12.79], [43.7, 0.53, 1.48, "Ga 2.27", 52.84, 20.46], [108.7, 0.65, 0.35, "Ga 2.66", 27.17, 40.63], [189.1, -0.2, 0.52, "O 3.25", 20.88, 37.48], [268.4, -1.13, 0.51, "Zn 4.08", 21.18, 31.46], [347.0, -2.01, 0.5, "Zn 4.18", 19.48, 28.26], [389.6, null, null, null, 17.17, 28.3]]}}, "the_hardest_collision": {"about": "The step with the greatest force on the projectile, before anything had left. Its potential energy counts from the slab at rest and the projectile far away, and is a single point in each method on r²SCAN's structures.", "fs": 15.0, "depth_Å": -0.76, "nearest_atom": "O", "distance_Å": 1.09, "r²SCAN_force_eV_per_Å": 90.9, "the_projectile's_kinetic_energy_eV": 30.35, "potential_energy_eV": {"r²SCAN": 27.39, "r²SCAN+rVV10": 27.21, "PBEsol": 26.22, "RPBE": 27.89}, "the_methods'_spread": "1.67 eV, which is 2% of the impact's energy"}, "starting_structure": {"about": "36 atoms at and beneath the first contact, relaxed in r²SCAN. All places are in Cartesian Å, with x and y from the aim, and z from the host's top. The line of flight crosses x = y = 0 at z = -0.06.", "cell": [[-10.511, 10.751, 0.0], [-11.147, -10.751, 0.0], [0.0, 0.0, 25.4]], "r²SCAN_gap_on_these_k-points_eV": 2.0, "atoms": ["O -0.03 0.01 0.00", "O -3.99 4.00 -0.42", "O -0.96 2.99 -0.95", "O 3.34 -0.64 -0.99", "In 1.38 -0.80 -1.18", "Ga -0.64 1.17 -1.21", "Ga -2.82 2.94 -1.34", "O -2.53 1.07 -1.58", "Zn 0.25 4.18 -1.62", "O 1.94 4.85 -1.79", "O -1.99 -1.92 -2.03", "Zn -2.37 -3.76 -2.03", "O -4.25 -3.98 -2.21", "O 0.80 -2.38 -2.40", "Ga -3.10 -0.48 -2.41", "Zn 1.04 -4.21 -2.44", "O -4.85 -0.97 -2.57", "Ga 4.12 -0.62 -2.59", "O 0.63 0.83 -2.60", "O -1.04 -5.03 -2.61", "O -0.72 5.72 -2.61", "O -3.06 3.96 -2.88", "O 3.79 -2.20 -3.59", "In -0.72 -1.83 -3.81", "O 3.67 0.69 -3.82", "O -2.36 -0.47 -4.15", "O 1.98 -4.36 -4.20", "In 1.77 1.49 -4.23", "O -4.24 1.78 -4.25", "O 2.64 3.42 -4.57", "Ga 2.36 -2.60 -4.69", "O -1.38 -3.57 -4.96", "Ga -2.70 1.13 -5.02", "O 0.94 -1.37 -5.02", "O -0.95 1.64 -5.27", "In 0.01 -0.02 -6.59"]}, "notes_on_the_results": {"doubts": ["The run reached its limit of computing time at 423 fs, so more might yet have happened."]}, "run_times": ["r²SCAN relaxation in VASP, 2 runs (186 atoms): 4,363 to 9,011 s each on 32 vCPUs (AMD EPYC).", "single points of a free atom or molecule in VASP, in several spin states (r²SCAN) (1 atoms): 32 s on 16 vCPUs (AMD EPYC).", "a leg of a r²SCAN trajectory in VASP, 21 runs (187 atoms): 7,305 to 20,254 s each on 32 vCPUs (AMD EPYC, Intel Xeon).", "single points in VASP (r²SCAN, r²SCAN+rVV10, PBEsol, RPBE), 2 runs (186 to 187 atoms): 1,610 to 1,738 s each on 32 vCPUs (AMD EPYC, Intel Xeon).", "single points of a free atom or molecule in VASP, in several spin states (r²SCAN, r²SCAN+rVV10, PBEsol, RPBE) (1 atoms): 54 s on 16 vCPUs (AMD EPYC).", "r²SCAN single point in VASP, with Bader's charges by critic2 (186 atoms): 1,355 s on 32 vCPUs (AMD EPYC)."]}